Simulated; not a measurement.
{"subject": "Diffusion of one O adatom on bare NiSi(010), in the setting Pnma, whose b is the shortest axis", "series": ["Adatoms on bare NiSi(010), in the setting Pnma, whose b is the shortest axis, in which the adatom changes", "O adatoms on bare faces of compounds and semiconductors, in which the substrate changes"], "substrate": "The cell has Ni₄₀Si₄₀ and one adatom, in 10.18 × 11.09 Å at 90°, and is 22.1 Å high. The slab was cut from the bulk crystal, with 5 atomic layers. The lowest 2 are held at the bulk's places. Its lattice constants are r²SCAN+rVV10's. This five-layer slab takes a (1×2) distortion of up to 0.5 Å, which is calculated and not a measured one, and an adsorbate can change it. So a structure in which the slab's atoms have moved far can count some of that gain as binding. The clean slab was relaxed in each semilocal method, also from one random shake, which found nothing lower by over 0.02 eV.", "method": {"r²SCAN+rVV10": "Plane-wave PAW in the DFT code, with a cutoff of 570 eV (the middle of a smooth one), 3 × 3 k-points centred on Γ, Gaussian smearing of 0.15 eV extrapolated to zero, and a dipole correction. Sites and saddles were run without spin, unless a test of each found a lower magnetic state. Each site and saddle is converged to 0.03 eV/Å on DFT's own forces, and each saddle's DFT curvature along its path is negative or nearly zero, unless a doubt says otherwise. Forces had an SCF tolerance of 1e-6 eV an atom, which is looser than the default. Each energy had the default, and the program's search for lower electronic states.", "rev-vdW-DF2": "Converged in the same way in the same cell, with a cutoff of 510 eV. Its points began at r²SCAN+rVV10's, and it had no search of its own for other sites or paths.", "RPBE": "Converged in the same way in the same cell, with a cutoff of 510 eV. r²SCAN+rVV10's points didn't give its barriers, so it had a search of its own, from those paths.", "search": "The learned potential PET-MAD-S v1.6.0, corrected to this case's 120 r²SCAN+rVV10 points, proposed the structures. From 25 unlike places it found 12 sites and traced 37 paths between sites. Exchange with the surface's atoms isn't covered. Every energy here is DFT's, but which sites a saddle joins, and the stability of each point in other directions, rest on that corrected potential.", "left_out": "The energies have no zero-point or thermal part, and no spin–orbit coupling. The cell is neutral, and the surface has no defects but those named."}, "known_errors": ["Against 87 measured barriers on flat faces, mostly of metals, r²SCAN+rVV10's median error is 26% (0.08 eV), more often too high than too low, which misses our mark of 20%. Between cases that share an adatom or a substrate and differ by over 0.1 eV, it has the right order in 169 of 186 pairs, with a mean error of 47% of the mean difference. The measurements have errors too, and those of different laboratories sometimes differ severalfold. Only 9 of them aren't on metals (Ge(001), Si(001), TiO2(110), graphene), and there the median error is 31% (0.09 eV), or 26% in PBEsol.", "Against 26 measured adsorption energies of metal atoms, nearly all on metals, r²SCAN+rVV10's median error is 26% (0.53 eV; always guessing the measured median gives 15%), and it binds too strongly in 21. That misses our mark of 10%.", "A harder search from other starts, begun on another potential, was made for 19 random cases of this sort (4 slower ones, on the less symmetric faces above all, had not ended, and may do worse). It changed 1 of 18 barriers by over 0.03 eV (+0.12 eV), and 3 more had a value in only one of the searches. Rearranged structures are only met by chance, and it met one over 0.1 eV below the usual search's lowest in 4 of those cases. In one its lowest site was 0.1 eV (3%) lower.", "Thicker or wider slabs of this sort weren't tried with an adatom."], "meanings": "An adsorption energy is from the clean slab and the free atom, and is negative where the atom binds. A barrier for hopping is the highest saddle on the lowest route that was found from the adatom's lowest site to a copy of it, less that site's energy. A structure counts as rearranged, and not as a site, if an atom of the slab has left its place, or if the adatom lies over 2 Å below where it would touch the slab from above (by covalent radii).", "doubts": ["Some of these results are doubtful; see the notes after them."], "energies_eV": {"barrier for hopping, in the easiest direction": {"r²SCAN+rVV10": 1.226, "rev-vdW-DF2": 1.099}, "barrier for hopping, in any other direction": {"r²SCAN+rVV10": 2.923, "rev-vdW-DF2": 2.711, "RPBE": 2.51}, "adsorption energy": {"r²SCAN+rVV10": -6.611, "rev-vdW-DF2": -6.719, "RPBE": -5.964}}, "not_found": ["The barrier for hopping in the easiest direction isn't given in RPBE, as its search took another, lower route than the leading method's, which wasn't confirmed."], "agreement_between_methods": ["The barrier for hopping spans 0.127 eV among these 2 methods, or 11% of their mean size.", "The adsorption energy spans 0.755 eV among these 3 methods, or 12% of their mean size.", "They agree on the sign of each energy that more than one of them gives."], "rates_per_second": {"about": "At 25, 100, 250 and 400 °C, for crossing one copy of that saddle from the site that its barrier counts from, by transition-state theory with no tunnelling or recrossing. Every method takes r²SCAN+rVV10's prefactors, which treat the adatom alone, on a held slab, as a quantum harmonic oscillator. The prefactors haven't been checked against measurements, and an error of 0.1 eV in a barrier changes a rate 49-fold at 25 °C and 5.6-fold at 400 °C.", "hopping, in the easiest direction": {"prefactor": "1.1e13, 1.1e13, 1.0e13, 1.0e13 (from vibrations of 6.5, 15.9 and 17.1 THz at the site, and 8.9 and 20.1 THz across the saddle)", "r²SCAN+rVV10": "2.1e-8, 3.0e-4, 1.6e1, 6.7e3", "rev-vdW-DF2": "3.0e-6, 1.5e-2, 2.7e2, 6.0e4", "fastest_over_slowest": "1.4e2, 52, 17, 8.9"}, "hopping, in any other direction": {"prefactor": "9.1e12, 8.7e12, 8.3e12, 8.2e12 (from vibrations of 6.5, 15.9 and 17.1 THz at the site, and 13.3 and 16.8 THz across the saddle)", "r²SCAN+rVV10": "3.5e-37, 2.9e-27, 5.8e-16, 1.1e-9", "rev-vdW-DF2": "1.4e-33, 2.1e-24, 6.4e-14, 4.1e-8", "RPBE": "3.4e-30, 1.1e-21, 5.5e-12, 1.3e-6", "fastest_over_slowest": "9.6e6, 3.8e5, 9.5e3, 1.2e3"}}, "routes_in_r²SCAN+rVV10": {"barrier for hopping, in the easiest direction": "On the corrected potential the route has 2 moves, of 2.5 and 2.5 Å, and advances by (5.1, 0.0) Å.", "barrier for hopping, in any other direction": "On the corrected potential the route has 8 moves, of 1.1, 1.3, 3.5, 1.3, 1.1, 2.0, 3.5 and 2.0 Å, and advances by (0.0, -11.1) Å."}, "sites_and_saddles_in_r²SCAN+rVV10": {"lowest site": {"nearest_neighbours_A": "1 Si at 1.70, 1 Si at 1.71", "height_over_the_clean_slab's_outermost_atom_A": 1.04, "most_displaced_atom_of_the_slab": "Si, by 0.67 Å", "adatom's_Bader_charge_e": -1.63, "adatom's_Hirshfeld_moment_muB": 0.0, "change_in_the_work_function_eV": 0.19, "atoms_around_the_adatom_A": "O 0.00 0.00 0.00; Si -0.97 1.00 -0.99; Si 1.06 -0.92 -0.97; Ni -0.21 -0.33 -2.85; Ni -0.41 -2.66 -1.09; Si 0.69 1.85 -2.67; Ni -0.30 3.20 -1.19; Ni 2.31 0.29 -2.56; Ni 2.24 2.49 -1.16; Ni -2.69 0.29 -2.54; Si -1.85 -1.88 -2.65; Ni -2.76 2.45 -1.12; Ni 2.12 -3.03 -1.12; Si -3.67 -1.08 -1.01"}, "saddle of the hop in the easiest direction": {"energy_over_the_lowest_site_eV": 1.226, "nearest_neighbours_A": "1 Si at 1.64, 1 Ni at 2.05", "height_over_the_clean_slab's_outermost_atom_A": 1.0, "most_displaced_atom_of_the_slab": "Si, by 0.32 Å", "adatom's_Bader_charge_e": -1.43, "adatom's_Hirshfeld_moment_muB": 0.0, "change_in_the_work_function_eV": 0.22, "adatom's_rough_share_of_the_motion_along_the_path": 0.52, "atoms_around_the_adatom_A": "O 0.00 0.00 0.00; Si 0.11 -1.30 -1.00; Ni 0.94 1.55 -0.96; Si -2.15 0.23 -0.89; Si -0.57 1.30 -2.70; Ni 1.12 -0.21 -2.83; Si 2.90 0.17 -1.05; Ni -1.60 2.43 -1.10; Ni -1.43 -0.85 -2.76; Ni -1.59 -2.82 -1.16; Ni 0.93 -3.45 -1.09; Si 0.12 3.81 -0.95; Si 1.96 -2.33 -2.68"}, "saddle of the hop in another direction": {"energy_over_the_lowest_site_eV": 2.923, "nearest_neighbours_A": "1 Ni at 1.78, 1 Ni at 1.79", "height_over_the_clean_slab's_outermost_atom_A": 1.19, "most_displaced_atom_of_the_slab": "Si, by 1.23 Å, with its neighbours 1 Ni at 2.30, 1 Si at 2.34, 1 Ni at 2.43, 1 Ni at 2.46, 1 Si at 2.49 Å", "adatom's_Bader_charge_e": -0.92, "adatom's_Hirshfeld_moment_muB": 0.0, "change_in_the_work_function_eV": 0.33, "adatom's_rough_share_of_the_motion_along_the_path": 0.64, "atoms_around_the_adatom_A": "O 0.00 0.00 0.00; Ni 1.38 0.07 -1.13; Ni -0.99 -0.75 -1.29; Si -1.94 1.37 -1.16; Si -0.08 0.53 -2.87; Si 2.99 1.65 -1.10; Si 0.82 3.36 -1.16; Si 0.14 -3.66 -0.83; Si 2.29 -1.27 -2.71; Ni -3.72 0.04 -1.28; Ni -0.95 2.68 -2.72; Ni 1.55 2.09 -2.98; Si -2.68 -1.29 -2.76; Ni 3.85 -0.56 -1.25; Ni -1.00 -2.84 -2.84"}, "other site 1": {"energy_over_the_lowest_site_eV": 1.177, "nearest_neighbours_A": "1 Si at 1.55", "height_over_the_clean_slab's_outermost_atom_A": 1.58, "most_displaced_atom_of_the_slab": "Si, by 0.87 Å", "adatom's_Bader_charge_e": -1.43, "adatom's_Hirshfeld_moment_muB": 0.0, "change_in_the_work_function_eV": 0.56, "atoms_around_the_adatom_A": "O 0.00 0.00 0.00; Si -0.33 0.70 -1.34; Ni 0.67 -0.86 -3.05; Si 2.23 -1.94 -1.62; Ni -1.99 2.24 -1.62; Ni 0.56 3.03 -1.70; Ni -1.86 -0.27 -2.97; Si 1.51 1.35 -3.00; Ni 0.53 -3.38 -1.59; Si -2.83 -1.93 -1.61; Si -0.93 -2.49 -3.06; Ni 3.06 2.23 -1.64"}}, "in_the_other_searches": {"RPBE": {"lowest site": {"nearest_neighbours_A": "1 Si at 1.73, 1 Si at 1.74", "size_of_the_adatom's_moment_muB": 0.0}, "saddle of the easiest hop": {"nearest_neighbours_A": "1 Si at 1.59", "size_of_the_adatom's_moment_muB": 0.0}}}, "clean_surface": {"work_function_eV": {"r²SCAN+rVV10": 4.83, "rev-vdW-DF2": 4.97, "RPBE": 4.65}, "top_layer's_d_band_centre_from_the_Fermi_level_eV": {"r²SCAN+rVV10": {"Ni": -1.93}}}, "free_atom": {"moment_muB": {"r²SCAN+rVV10": 2.0, "rev-vdW-DF2": 2.0, "RPBE": 2.0}}, "notes_on_the_results": {"doubts": ["At the lowest site an atom far from the adatom has moved by 0.5 Å, so its energy probably depends on the cell's size.", "At the saddle of the hop in another direction an atom far from the adatom has moved by 0.4 Å, so its energy probably depends on the cell's size.", "At the other site 1 an atom far from the adatom has moved by 0.8 Å, so its energy probably depends on the cell's size."]}, "run_times": ["r²SCAN+rVV10 relaxation of a clean slab (80 atoms): 416 s on 16 vCPUs (AMD EPYC).", "search for sites and paths on the learned potential PET-MAD-S v1.6.0 (81 atoms): 1,867 s on 8 vCPUs (AMD EPYC).", "r²SCAN+rVV10 single points that steer the search in the DFT code, 17 runs (81 atoms): 69 to 561 s each on 16 vCPUs (AMD EPYC, Intel Xeon, Intel Xeon Platinum 8175M).", "search for sites and paths on the learned potential PET-MAD-S v1.6.0, corrected to the DFT points so far, 20 runs (81 atoms): 745 to 3,472 s each on 16 vCPUs (AMD EPYC, Intel Xeon).", "r²SCAN+rVV10 points that settle a minimum, and its search for lower states, in the DFT code, 3 runs (81 atoms): 460 to 1,193 s each on 16 vCPUs (AMD EPYC, AMD EPYC 9755).", "r²SCAN+rVV10 points that settle a saddle, and its search for lower states, in the DFT code, 8 runs (81 atoms): 287 to 3,647 s each on 16 vCPUs (AMD EPYC, Intel Xeon).", "r²SCAN+rVV10 single point of a clean slab, with the search for lower states, in the DFT code (80 atoms): 942 s on 16 vCPUs (Intel Xeon).", "r²SCAN+rVV10 states of a free atom in the DFT code (1 atoms): 51 s on 8 vCPUs (AMD EPYC).", "r²SCAN+rVV10 single points for the adatom's vibrations in the DFT code, 3 runs (81 atoms): 409 to 496 s each on 16 vCPUs (AMD EPYC 9755, Intel Xeon, Intel Xeon 6975P-C).", "rev-vdW-DF2 relaxation of a clean slab, 2 runs (80 atoms): 69 to 359 s each on 16 vCPUs (AMD EPYC).", "rev-vdW-DF2 single point of a clean slab, with the search for lower states, in the DFT code (80 atoms): 456 s on 16 vCPUs (Intel Xeon).", "rev-vdW-DF2 states of a free atom in the DFT code (1 atoms): 38 s on 8 vCPUs (AMD EPYC).", "rev-vdW-DF2 points that settle a minimum, and its search for lower states, in the DFT code (81 atoms): 444 s on 16 vCPUs (Intel Xeon).", "rev-vdW-DF2 points that settle a saddle, and its search for lower states, in the DFT code, 2 runs (81 atoms): 657 to 3,631 s each on 16 vCPUs (AMD EPYC, Intel Xeon).", "RPBE relaxation of a clean slab, 2 runs (80 atoms): 72 to 284 s each on 16 vCPUs (AMD EPYC).", "RPBE single point of a clean slab, with the search for lower states, in the DFT code (80 atoms): 777 s on 16 vCPUs (Intel Xeon).", "RPBE states of a free atom in the DFT code (1 atoms): 16 s on 8 vCPUs (AMD EPYC).", "RPBE points that settle a minimum, and its search for lower states, in the DFT code, 5 runs (81 atoms): 216 to 700 s each on 16 vCPUs (AMD EPYC, Intel Xeon).", "RPBE points that settle a saddle, and its search for lower states, in the DFT code, 16 runs (81 atoms): 135 to 3,197 s each on 16 vCPUs (AMD EPYC, Intel Xeon, Intel Xeon 6975P-C).", "RPBE single points that steer the search in the DFT code, 17 runs (81 atoms): 32 to 320 s each on 16 vCPUs (AMD EPYC, AMD EPYC 9755, Intel Xeon)."]}